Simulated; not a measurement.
{"series": "Capture at the levels of Mg_Al in α-Al₂O₃", "what_changes": "the charge", "about": "These values are gathered from the members' own records, and the series may have further members that aren't given here. A pair of members is compared in the methods that have both. The methods disagree on it if two put it in opposite orders, each by more than any stated margin, and it's otherwise too close to tell if one is within that margin. Signs are counted likewise. A percentage is null where the mean size is within the margin. Agreement between methods doesn't show that they're right.", "quantities": [{"quantity": "the level above the valence band, in eV", "methods_and_checks": ["DFT, in supercells of 120 to 224 sites, with the screened hybrid HSE06, r²SCAN with 1/ε∞ of exact exchange (DD-r²SCAN), the middle-range hybrid HISS and plain r²SCAN. Each has its own band edges and its own curves, along the line between the two charges' minima. A small v is a vacancy. HSE06's levels passed their lab check, missing 55 measured ones, mostly in Si, Ge and GaN, by 0.13 eV on average (10% of the gap), while HISS's and r²SCAN's failed it. HSE06's differences within a host missed by 0.14 eV, nearly their own mean size, its only three in oxides were about 0.4 eV too shallow, and no gate oxide or silicon nitride was checked."], "members": [{"member": "(+1/0)", "note": "Its own record has further notes.", "HSE06": 0.29, "DD-r²SCAN": 1.3, "HISS": 0.75}, {"member": "(0/-1)", "HSE06": 0.69, "DD-r²SCAN": 1.73, "HISS": 1.18}]}, {"quantity": "the mean of the two charges' relaxation energies, in eV", "methods_and_checks": ["DFT, in supercells of 120 to 224 sites, with the screened hybrid HSE06, r²SCAN with 1/ε∞ of exact exchange (DD-r²SCAN), the middle-range hybrid HISS and plain r²SCAN. Each has its own band edges and its own curves, along the line between the two charges' minima. A small v is a vacancy. These missed their lab check: 20 in HSE06, mostly in GaN, were too large by 0.17 eV on average (53% of their mean), as an offset and not a factor, though changes within a host were good to 28%."], "members": [{"member": "(+1/0)", "note": "Its own record has further notes. HSE06's, DD-r²SCAN's and HISS's rest on an extended curve.", "HSE06": 1.37, "DD-r²SCAN": 1.74, "HISS": 1.72}, {"member": "(0/-1)", "note": "HSE06's, DD-r²SCAN's, HISS's and r²SCAN's rest on an extended curve.", "HSE06": 1.36, "DD-r²SCAN": 1.64, "HISS": 1.63, "r²SCAN": 0.44}], "agreement": {"margin": 0.03, "all methods": {"on_each_member's_sign": {"agree": 2, "disagree": 0}, "on_each_pair's_order": {"agree": 0, "disagree": 0}}, "DD-r²SCAN against HSE06": {"on_each_member's_sign": {"agree": 2, "disagree": 0}, "on_each_pair's_order": {"agree": 0, "disagree": 0}, "mean_difference": 0.325, "mean_absolute_difference_as_percent_of_the_mean_size": 23.8, "mean_absolute_difference_in_changes_between_members_as_percent_of_their_mean_size": null}, "HISS against HSE06": {"on_each_member's_sign": {"agree": 2, "disagree": 0}, "on_each_pair's_order": {"agree": 0, "disagree": 0}, "mean_difference": 0.31, "mean_absolute_difference_as_percent_of_the_mean_size": 22.7, "mean_absolute_difference_in_changes_between_members_as_percent_of_their_mean_size": null}}}, {"quantity": "the classical barrier to capturing a hole, in eV, where the level is in the gap and the curves give one under 2.5", "methods_and_checks": ["DFT, in supercells of 120 to 224 sites, with the screened hybrid HSE06, r²SCAN with 1/ε∞ of exact exchange (DD-r²SCAN), the middle-range hybrid HISS and plain r²SCAN. Each has its own band edges and its own curves, along the line between the two charges' minima. A small v is a vacancy. These missed their lab check: half of 16 in HSE06 were 0.12 to 2.3 eV where the measured activation energy is under 0.09, so a high one doesn't show that the real capture is slow."], "members": [{"member": "(+1/0)", "note": "Its own record has further notes. HSE06's and DD-r²SCAN's rest on an extended curve.", "DD-r²SCAN": 0.02}, {"member": "(0/-1)", "note": "HSE06's, DD-r²SCAN's, HISS's and r²SCAN's rest on an extended curve.", "HSE06": 0.06, "DD-r²SCAN": 0.01, "HISS": 0.02, "r²SCAN": 0.03}]}]}